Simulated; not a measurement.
{"formula": "BaSrHf2O6", "space_group": "I-42m", "property": "Seebeck coefficient against doping and temperature", "of": {"carriers": "electrons"}, "method": {"name": "Boltzmann equation at a constant relaxation time, on r²SCAN's bands with spin–orbit coupling", "program": "The DFT code and BoltzTraP2 26.3.1", "known_error": "In our only tests with gaps over 1 eV in r²SCAN, on three oxides and TiCoSb, whose gaps reach 2.2 eV, it fell short of all 14 measured coefficients, typically by a third."}, "notes": ["BoltzTraP2 interpolated the bands from 130 k-points that symmetry leaves distinct, and misses further points near the edges by about 1 meV.", "Each mass is that of one parabolic band with as many electrons and the same conductivity or Seebeck coefficient.", "The values without an axis are for grains of all orientations side by side.", "While one sign of carrier conducts, the coefficient depends on how the relaxation time changes with energy, and not on its length. The second set of values has scattering in proportion to the density of states, which in doped crystals missed measurements by more, nearly always falling short, and sometimes had the wrong sign.", "Doping only moves the Fermi level in the static crystal's bands, which is crude at 10²¹ per cm³. Phonon drag and polarons are left out, and whether the crystal can be so doped or so heated isn't calculated.", "The remaining notes are on the crystal's structure and ground state.", "The gap in r²SCAN is typically 20 to 30% too narrow, by our tests."], "values": {"net_doping_per_cm3": [1e+18, 1e+19, 1e+20, 1e+21], "seebeck_coefficient_microvolt_per_K": {"300 K": [-484, -292, -132, -44], "600 K": [-600, -403, -219, -88], "900 K": [-669, -471, -280, -127]}, "seebeck_coefficient_with_scattering_by_density_of_states_microvolt_per_K": {"300 K": [-411, -221, -77, -17], "600 K": [-519, -323, -148, -39], "900 K": [-584, -387, -201, -65]}, "seebeck_coefficient_by_axis_microvolt_per_K": {"a": {"300 K": [-492, -299, -140, -47], "600 K": [-610, -414, -228, -92], "900 K": [-679, -482, -290, -132]}, "c": {"300 K": [-478, -285, -124, -41], "600 K": [-589, -392, -209, -82], "900 K": [-657, -460, -269, -120]}}, "conductivity_over_relaxation_time_1e18_per_ohm_m_s": {"300 K": [0.039, 0.39, 3.9, 37], "600 K": [0.039, 0.39, 3.9, 37], "900 K": [0.038, 0.38, 3.8, 36]}, "conductivity_over_relaxation_time_by_axis_1e18_per_ohm_m_s": {"a": {"300 K": [0.028, 0.28, 2.9, 31], "600 K": [0.03, 0.3, 3.0, 31], "900 K": [0.03, 0.3, 3.1, 31]}, "c": {"300 K": [0.063, 0.62, 5.9, 48], "600 K": [0.057, 0.57, 5.5, 48], "900 K": [0.053, 0.53, 5.2, 47]}}, "fermi_level_above_the_conduction_band_bottom_eV": {"300 K": [-0.08, -0.01, 0.08, 0.3], "600 K": [-0.21, -0.09, 0.04, 0.29], "900 K": [-0.38, -0.2, -0.01, 0.27]}, "conductivity_mass_in_electron_masses": {"300 K": [0.71, 0.72, 0.72, 0.76], "600 K": [0.73, 0.73, 0.73, 0.77], "900 K": [0.74, 0.74, 0.74, 0.77]}, "seebeck_mass_in_electron_masses": {"300 K": [0.93, 0.95, 1.1, 1.5], "600 K": [1.1, 1.1, 1.2, 1.6], "900 K": [1.3, 1.3, 1.3, 1.6]}, "highest_power_factor_over_relaxation_time_1e10_W_per_m_K2_s": {"300 K": 7.4, "600 K": 29, "900 K": 58}, "doping_at_that_power_factor_per_cm3": {"300 K": 2e+20, "600 K": 1e+21, "900 K": 1e+21}, "seebeck_coefficient_at_that_power_factor_microvolt_per_K": {"300 K": -90, "600 K": -88, "900 K": -127}, "with_a_coefficient_of_at_least_100_microvolt_per_K": {"highest_power_factor_over_relaxation_time_1e10_W_per_m_K2_s": {"300 K": 7.3, "600 K": 27}, "doping_at_that_power_factor_per_cm3": {"300 K": 2e+20, "600 K": 7e+20}, "seebeck_coefficient_at_that_power_factor_microvolt_per_K": {"300 K": -101, "600 K": -102}}, "gap_of_these_bands_eV": 4.4}, "structure": {"cell": {"a": 5.824, "c": 8.34}, "sites": [["Ba", "2a", 0, 0, 0], ["Sr", "2b", 0, 0, 0.5], ["Hf", "4d", 0, 0.5, 0.25], ["O", "4c", 0, 0.5, 0], ["O", "8i", 0.212, 0.212, 0.2595]], "relaxed_in": "r²SCAN", "starting_structure": "a calculated one from the Alexandria database"}, "ground_state": {"method": "r²SCAN", "program": "dft", "energy_above_hull_meV_per_atom": 14, "magnetic_order": "none"}, "notes_on_the_results": {"notes": ["The bands have a gap of 4.40 eV, against a gap of 4.50 eV without spin–orbit coupling.", "Within 0.3 eV of their bottom, the conduction bands have minima at Γ (one valley) and at Γ (one valley, 0.07 eV higher).", "The highest power factor is sought among the dopings of 10¹⁷ to 10²¹ per cm³ that give the coefficient the carriers' own sign, and leave the Fermi level within 0.5 eV of the gap. At 600 and 900 K it is still rising at one of those limits. At 300 and 600 K its coefficient is under 100 μV/K in size, so the carriers' own conduction of heat would leave a poor thermoelectric."]}, "run_times": {"this_property": ["r²SCAN+SOC single point with band energies, 3 runs (10 atoms, 75 k-points): from 11 s (bands at 40 k-points) to 17 s (bands at 21 k-points) on 16 vCPUs, summing to 43 s.", "BoltzTraP2, band interpolation and Boltzmann transport (10 atoms, 24 bands, 130 irreducible k-points): 9 s on 4 vCPUs (AMD EPYC).", "BoltzTraP2, band interpolation and search for valleys (10 atoms, 24 bands, 130 irreducible k-points): 4 s on 4 vCPUs (AMD EPYC).", "Together these used 12 vCPU-minutes."]}}